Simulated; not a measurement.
{"conductor": "Ru (hcp)", "boundary": "Σ7 (0001) twist boundary", "disorientation_deg": 21.8, "guest": "P", "series": ["The resistance that guests add to the Σ7 (0001) twist boundary of Ru (hcp)", "The resistance that P adds to conductors' grain boundaries"], "method": "Landauer transmission at zero bias between two semi-infinite perfect crystals, from plane-wave PAW DFT in our DFT code, in r²SCAN, PBEsol and LAK (the meta-GGA of Lebeda, Aschebrock and Kümmel), all on one structure. The junction's potential comes from a slab of 161 atoms, with about 15 Å or more of each crystal, k-points that span 38 Å or more, a Gaussian smearing of 0.1 eV and no search for lower electronic states. Each crystal's potential comes from a bulk run of its own. The plane waves fade out smoothly around 450 eV in r²SCAN, 360 eV in PBEsol and 570 eV in LAK. The conductance per area, G, is averaged over the electrons' energies at 300 K, with the atoms at rest, and is summed over 655 inequivalent k-points in r²SCAN, which the program refined. With G₁ and G₂ the perfect crystals' ballistic conductances, the specific resistance is 1/G − (1/G₁ + 1/G₂)/2, a formula that takes the arriving electrons' directions to be randomised. 1 fΩ m² is 10⁻¹⁵ Ω m². Those sizes and methods are of the cell with 2.26 guests per nm². The clean boundary has the same cutoffs, in its own repeat.", "structure_found_by": "The clean boundary is flat, ordered and at 0 K. 5,149 trials on interatomic potentials, ranked by the learned potential PET-MAD, proposed its forms. r²SCAN relaxed the best in a periodic bicrystal, whose boundaries are about 13 Å apart, and this is the lowest that ended soundly, or the simplest that ties with it. It was then set between two perfect crystals at r²SCAN's lattice, which were held at the offset of that bicrystal's grains, and r²SCAN relaxed the 17 Å between them again, in a slab with about 7 Å or more of each. At 0.75 guests per nm², a learned potential proposed the guest's sites, r²SCAN relaxed 7 of them, and the lowest sound one was taken. Each denser cell starts from that site in a smaller repeat, with no new search, so it needn't be the lowest form at its coverage, and whether it would form wasn't calculated. Every cell was relaxed as a bicrystal with guests at one of its two boundaries, whose grains could part and slide, and then between perfect crystals as the clean one was. The guests are an ordered array, and not a random one. The dilute guest had no moment over 0.1 μB, so no cell has spin.", "tests": "On 15 ordered grain boundaries in 11 conductors, 25 Å of each crystal in the slab changed the resistance by at most 0.5%. Relaxing a region about 10 Å thicker around each of those boundaries changed its resistance by at most 2%. As a second code, SIESTA with TBtrans repeated 200 of our smaller ordered boundaries in PBEsol, on the same structures and by the same formula. Of those, 95 had a guest, and 183 were drawn at random. It gave no result on 2 more. Our DFT code's whole resistance differed from SIESTA's by a median 1.3%, and by at most 20%. In seven null tests, in which the guest was the host's own atom in a shaken supercell, the resistance came within 1.5% of the clean boundary's, and our margin for a real change is twice that. Without the refined run, what the guests add in the main method moved by a median 0.2% of the clean boundary's resistance, and by at most 3%, in 51 cells of 19 cases. A null test at copper's coherent twin was then 3.6% off, so without that run the margin is 7% at a boundary that reflects under a tenth.", "lab_check": "We found no usable measurement of what a known amount of an impurity adds to a boundary's resistance. On elemental metals' clean boundaries this method missed its lab check, as in earlier studies, since real polycrystals resisted up to several times as much.", "the_dilute_site": {"about": "In r²SCAN, PBEsol and RPBE, on r²SCAN's structures, scaled to each method's lattice, at a fixed length and at 0 K. A negative energy favours the boundary over the guest's lowest site in the bulk. In 20 tests, twice the area moved such an energy by about 0.04 eV on average (3 to 6% of the mean size), and by 0.2 eV at most. The lab check above isn't of these energies.", "sort": "in place of Ru", "distance_from_the_boundary's_plane_A": 1.34, "segregation_energy_eV": {"r²SCAN": -1.13, "PBEsol": -1.08, "RPBE": -1.07}}, "by_coverage": [{"guests_per_nm2": 0.75, "guests'_spacing_along_their_rows_and_between_those_A": [12.4, 10.8], "doubts": ["Some of these results are doubtful; see the notes after them."], "results": {"r²SCAN": {"specific_resistance_fOhm_m2": 0.632, "conductance_per_fOhm_m2": 0.8163, "perfect_crystal's_ballistic_conductance_per_fOhm_m2": 1.69, "percent_of_channels_reflected": 51.6, "percent_that_must_reflect_for_want_of_a_channel_at_the_same_wavevector_of_this_cell": 2.0, "program's_estimate_of_the_k_sum's_error_in_the_conductance_percent": 0.7}, "PBEsol": {"specific_resistance_fOhm_m2": 0.631, "conductance_per_fOhm_m2": 0.8144, "perfect_crystal's_ballistic_conductance_per_fOhm_m2": 1.68, "percent_of_channels_reflected": 51.4, "percent_that_must_reflect_for_want_of_a_channel_at_the_same_wavevector_of_this_cell": 2.0, "program's_estimate_of_the_k_sum's_error_in_the_conductance_percent": 0.7}, "LAK": {"specific_resistance_fOhm_m2": 0.637, "conductance_per_fOhm_m2": 0.8145, "perfect_crystal's_ballistic_conductance_per_fOhm_m2": 1.69, "percent_of_channels_reflected": 51.9, "percent_that_must_reflect_for_want_of_a_channel_at_the_same_wavevector_of_this_cell": 2.0, "program's_estimate_of_the_k_sum's_error_in_the_conductance_percent": 0.7}}, "clean_boundary's_specific_resistance_fOhm_m2": {"r²SCAN": 0.627, "PBEsol": 0.625, "LAK": 0.633}, "added_resistance_fOhm_m2": {"r²SCAN": 0.004, "PBEsol": 0.006, "LAK": 0.004}, "added_as_percent_of_the_clean": {"r²SCAN": 1, "PBEsol": 1, "LAK": 1}, "agreement": "The change is within our margin of 3% in every method.", "in_r²SCAN": {"guest's_neighbours_within_1.25_times_its_shortest_bonds_A": {"Ru": [2.29, 2.39, 2.4, 2.46, 2.5, 2.67, 2.75, 2.89]}, "widening_over_the_clean_boundary_A": -0.01, "grains'_slide_from_the_start_A": 0.09, "largest_change_in_a_distance_under_3.5_A_from_the_start_A": 0.07, "guest's_Bader_charge_e": -0.27}, "notes_on_the_results": {"doubts": ["In r²SCAN and PBEsol and LAK this cell or the clean one lacks the second, refined self-consistent run, so their difference is less sure."]}}, {"guests_per_nm2": 2.26, "guests'_spacing_along_their_rows_and_between_those_A": [7.2, 6.2], "doubts": ["Some of these results are doubtful; see the notes after them."], "results": {"r²SCAN": {"specific_resistance_fOhm_m2": 0.646, "conductance_per_fOhm_m2": 0.8072, "perfect_crystal's_ballistic_conductance_per_fOhm_m2": 1.69, "percent_of_channels_reflected": 52.1, "percent_that_must_reflect_for_want_of_a_channel_at_the_same_wavevector_of_this_cell": 4.0, "program's_estimate_of_the_k_sum's_error_in_the_conductance_percent": 0.6}, "PBEsol": {"specific_resistance_fOhm_m2": 0.646, "conductance_per_fOhm_m2": 0.805, "perfect_crystal's_ballistic_conductance_per_fOhm_m2": 1.68, "percent_of_channels_reflected": 52.0, "percent_that_must_reflect_for_want_of_a_channel_at_the_same_wavevector_of_this_cell": 4.0, "program's_estimate_of_the_k_sum's_error_in_the_conductance_percent": 0.6}, "LAK": {"specific_resistance_fOhm_m2": 0.653, "conductance_per_fOhm_m2": 0.8045, "perfect_crystal's_ballistic_conductance_per_fOhm_m2": 1.69, "percent_of_channels_reflected": 52.5, "percent_that_must_reflect_for_want_of_a_channel_at_the_same_wavevector_of_this_cell": 4.0, "program's_estimate_of_the_k_sum's_error_in_the_conductance_percent": 0.6}}, "clean_boundary's_specific_resistance_fOhm_m2": {"r²SCAN": 0.627, "PBEsol": 0.625, "LAK": 0.633}, "added_resistance_fOhm_m2": {"r²SCAN": 0.019, "PBEsol": 0.02, "LAK": 0.019}, "added_as_percent_of_the_clean": {"r²SCAN": 3, "PBEsol": 3, "LAK": 3}, "agreement": "The change is within our margin of 3% in some of the methods.", "in_r²SCAN": {"guest's_neighbours_within_1.25_times_its_shortest_bonds_A": {"Ru": [2.29, 2.38, 2.39, 2.51, 2.52, 2.61, 2.72, 2.9]}, "widening_over_the_clean_boundary_A": -0.03, "grains'_slide_from_the_start_A": 0.18, "largest_change_in_a_distance_under_3.5_A_from_the_start_A": 0.17, "guest's_Bader_charge_e": -0.27}, "notes_on_the_results": {"doubts": ["In r²SCAN and PBEsol and LAK this cell or the clean one lacks the second, refined self-consistent run, so their difference is less sure."]}}], "the_boundary": {"about": "In r²SCAN, for the clean boundary in the periodic bicrystal. A bond joins atoms within 3.24 Å. An atom is disturbed if its neighbours lie, as a root mean square, over a tenth of the shortest bond from their places in either grain.", "lattice_constants_A": [2.704, 2.704, 4.262], "energy_J_m2": 1.159, "excess_volume_A3_per_A2": 0.14, "repeat's_area_A2": 44.3, "the_boundary's_plane_is": "no mirror or glide plane", "disturbed_atoms_per_nm2": 31.6, "net_bonds_missing_per_nm2": 6.8, "shortest_distances_A": {"bicrystal": {"Ru–Ru": 2.48}, "bulk": {"Ru–Ru": 2.64}}}, "structure_at_2.26_guests_per_nm2": {"guest's_place_among_the_atoms_between_counted_from_0": 21, "repeat_in_the_plane_A": [[6.1959, -3.5772, 0.0], [6.1959, 3.5772, 0.0]], "lower_crystal": {"fills_the_heights_below_A": 4.328, "vectors_A": [[2.6554, -0.511, 0.0], [-0.8851, 2.5551, 0.0], [0.0, 0.0, 4.2623]], "atoms_A": [["Ru", 0.218, 1.564, 5.393], ["Ru", 1.398, 0.542, 7.524]]}, "atoms_between_A": [["Ru", 6.416, -2.016, 5.407], ["Ru", 5.53, 0.542, 5.394], ["Ru", 10.84, -0.481, 5.402], ["Ru", 3.757, -1.502, 5.394], ["Ru", 2.874, 1.055, 5.404], ["Ru", 8.183, 0.033, 5.398], ["Ru", 7.298, 2.587, 5.404], ["Ru", 4.947, -2.515, 7.529], ["Ru", 6.714, -0.488, 7.527], ["Ru", 1.396, 0.539, 7.541], ["Ru", 9.362, -0.986, 7.537], ["Ru", 8.475, 1.56, 7.543], ["Ru", 4.041, 0.031, 7.536], ["Ru", 5.819, 2.08, 7.55], ["Ru", 8.176, 0.028, 9.628], ["Ru", 5.526, 0.517, 9.638], ["Ru", 3.749, -1.497, 9.653], ["Ru", 2.879, 1.067, 9.655], ["Ru", 10.831, -0.451, 9.674], ["Ru", 6.431, -2.007, 9.675], ["Ru", 7.29, 2.57, 9.677], ["P", 5.56, 1.951, 11.534], ["Ru", 1.444, 0.537, 11.764], ["Ru", 4.935, -2.382, 11.77], ["Ru", 8.5, 1.555, 11.774], ["Ru", 9.342, -0.977, 11.787], ["Ru", 6.724, -0.496, 11.808], ["Ru", 4.003, -0.009, 11.818], ["Ru", 6.341, 2.046, 13.684], ["Ru", 8.073, -0.024, 14.012], ["Ru", 5.348, -0.537, 14.055], ["Ru", 2.719, -0.959, 14.07], ["Ru", 10.608, 0.471, 14.084], ["Ru", 3.596, 1.542, 14.106], ["Ru", 7.105, -2.469, 14.103], ["Ru", 1.214, -0.5, 16.125], ["Ru", 6.534, 0.541, 16.128], ["Ru", 4.8, 2.55, 16.139], ["Ru", 8.311, -1.51, 16.149], ["Ru", 9.177, 1.048, 16.151], ["Ru", 5.633, -2.03, 16.162], ["Ru", 3.896, 0.011, 16.201], ["Ru", 8.001, 0.019, 18.259], ["Ru", 3.592, 1.557, 18.275], ["Ru", 6.248, 2.06, 18.27], ["Ru", 2.692, -1.001, 18.276], ["Ru", 5.366, -0.489, 18.281], ["Ru", 10.663, 0.517, 18.276], ["Ru", 7.123, -2.544, 18.279], ["Ru", 5.65, -2.025, 20.399], ["Ru", 3.878, 0.018, 20.407], ["Ru", 8.305, -1.513, 20.41], ["Ru", 6.536, 0.53, 20.419], ["Ru", 4.767, 2.573, 20.41], ["Ru", 9.187, 1.037, 20.403], ["Ru", 1.223, -0.494, 20.409]], "upper_crystal": {"fills_the_heights_above_A": 21.475, "vectors_A": [[2.6554, 0.511, 0.0], [-1.7702, 2.0441, 0.0], [0.0, 0.0, 4.2623]], "atoms_A": [["Ru", -0.547, 1.552, 16.147], ["Ru", 0.928, 1.041, 18.279]]}}, "run_times": ["r²SCAN relaxation between two leads, in our DFT code (105 atoms): 12 s on one H200.", "r²SCAN relaxation of a bicrystal and its third vector, in our DFT code, 2 runs (84 to 252 atoms): 13 to 33 s each on one H100.", "r²SCAN relaxation of a bicrystal and its third vector, in our DFT code, 2 runs (84 to 252 atoms): 40 to 160 s each on 32 vCPUs (AMD EPYC 9755).", "r²SCAN relaxation between two leads, in our DFT code, 2 runs (105 to 315 atoms): 268 to 1,282 s each on 32 vCPUs (AMD EPYC, AMD EPYC 9755).", "r²SCAN transmission in our DFT code, 3 runs (161 to 483 atoms): 102 to 1,082 s each on one H100.", "PBEsol transmission in our DFT code, 2 runs (161 to 483 atoms): 211 to 937 s each on one H100.", "LAK transmission in our DFT code, 3 runs (161 to 483 atoms): 118 to 2,918 s each on one H100.", "PBEsol transmission in our DFT code (161 atoms): 869 s on 32 vCPUs (AMD EPYC)."]}